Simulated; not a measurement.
{"material": "amorphous Zr₈₅Ta₉La₆ oxide", "nominal_atomic_percent": {"La": 1.99, "O": 66.83, "Ta": 2.99, "Zr": 28.19}, "how_its_cells_were_made": "The learned potential PET-MAD-S 1.6 cooled 6 melts of about 100 atoms (starting temperature 3800 to 4300 K) at 83 to 94 K/ps, with its pressure corrected to DFT's, to 45% of their starting temperature, and then to 300 K in a few ps. VASP, in r²SCAN+rVV10 without spin, then relaxed each glass's atoms and volume at 0 K. Springs kept the hot anions from pairing. So fast a quench leaves more disorder than a real glass has, and the composition may really crystallise or unmix.", "cell": "Number 3 of 6. One cell's values scatter about the glass's.", "atoms_in_the_cell": {"La": 1, "O": 65, "Ta": 3, "Zr": 28}, "structure": {"method": "A learned potential's quench, last relaxed in r²SCAN+rVV10 by our DFT code.", "cubic_cell_side_angstrom": 10.696, "positions_angstrom": {"La": [[0.1, 4.59, 3.4]], "O": [[6.99, 9.38, 10.63], [0.33, 5.17, 5.83], [2.39, 7.63, 0.39], [4.15, 6.97, 5.28], [1.14, 4.49, 10.0], [10.43, 7.08, 9.97], [10.34, 10.25, 5.44], [1.55, 2.77, 2.3], [10.17, 0.67, 7.78], [4.43, 8.68, 7.39], [3.44, 5.67, 9.69], [1.23, 0.97, 10.3], [3.6, 4.45, 6.9], [10.63, 7.6, 3.25], [6.54, 7.13, 4.06], [5.13, 8.36, 1.73], [6.13, 3.53, 8.29], [8.25, 8.38, 5.54], [8.78, 3.55, 8.86], [1.28, 0.66, 3.79], [9.0, 9.73, 3.12], [5.12, 4.93, 3.72], [4.78, 0.73, 7.66], [8.69, 5.68, 3.94], [9.8, 1.1, 1.95], [2.07, 9.89, 5.82], [5.44, 0.98, 10.04], [3.12, 8.62, 3.4], [6.49, 5.97, 6.54], [0.4, 5.82, 1.34], [3.72, 3.94, 0.99], [2.05, 6.16, 7.69], [7.75, 5.93, 9.94], [10.05, 9.66, 0.11], [2.98, 1.79, 5.99], [5.39, 7.62, 9.54], [3.18, 0.55, 1.2], [3.79, 9.59, 9.92], [7.06, 8.79, 7.66], [9.84, 8.84, 7.85], [8.47, 7.82, 1.49], [2.35, 4.06, 4.51], [4.72, 2.41, 2.9], [9.63, 5.68, 7.96], [10.51, 2.29, 5.53], [1.23, 7.51, 5.58], [9.31, 3.98, 1.05], [2.83, 6.03, 2.72], [8.3, 1.34, 0.17], [7.91, 0.74, 5.28], [7.04, 3.56, 3.03], [1.23, 9.5, 1.92], [3.52, 2.84, 8.97], [1.12, 3.18, 7.72], [5.65, 5.9, 1.47], [7.43, 0.49, 8.28], [1.54, 8.49, 8.53], [9.26, 2.85, 3.48], [7.27, 0.9, 2.53], [5.79, 9.83, 5.27], [5.79, 2.68, 5.42], [8.12, 4.07, 6.24], [6.63, 3.23, 0.64], [2.14, 0.34, 8.13], [4.12, 0.49, 4.22]], "Ta": [[8.27, 2.63, 1.78], [5.34, 3.98, 1.92], [2.41, 4.31, 8.55]], "Zr": [[7.01, 4.88, 4.68], [0.24, 7.23, 7.39], [10.04, 3.78, 6.86], [9.53, 0.9, 4.09], [2.41, 5.5, 0.83], [6.64, 7.31, 0.37], [2.54, 5.75, 5.59], [4.59, 6.95, 3.23], [9.83, 5.18, 10.16], [3.34, 9.24, 1.41], [1.07, 0.95, 6.42], [6.09, 7.94, 6.05], [1.08, 0.97, 1.59], [1.25, 9.07, 4.13], [3.34, 7.64, 9.01], [8.55, 10.09, 6.83], [7.08, 2.06, 9.47], [8.39, 10.2, 1.2], [3.93, 10.36, 6.14], [3.32, 0.94, 9.76], [0.05, 7.88, 1.12], [2.9, 2.23, 3.83], [0.39, 10.14, 9.05], [5.84, 9.78, 8.96], [6.07, 1.08, 4.18], [4.67, 2.73, 7.03], [7.47, 5.06, 8.07], [8.59, 7.73, 3.69]]}}, "density": {"method": "The volume that VASP's r²SCAN+rVV10 gave after the learned potential's quench.", "known_error": "It was 4% from the measured density (root mean square) in 45 oxide glasses and dense films.", "g_per_cm3": 5.8}, "thermal_conductivity": {"method": "Calculated by the harmonic theory of Allen and Feldman, in r²SCAN+rVV10 without spin, by our plane-wave PAW DFT code. That relaxed the cell's atoms again at its volume, to 0.003 eV/Å, and found its force constants by perturbation theory, at 500 eV and Γ. They were interpolated to 4×4×4 wavevectors, with the long-ranged forces of the Born charges. A mode's diffusivity sums its couplings to the others by the heat flux, and we gave that sum's delta function a Gaussian's standard deviation of 1.2 meV, which is four spacings of the lower half of the modes. The modes have Bose–Einstein statistics, and the structure is frozen at every temperature. Anharmonicity, the long free paths of sound waves, any electrons' heat and a film's interfaces are left out.", "known_error": "It usually reads low, and it failed its check on films. For about 55 bulk oxide glasses at room temperature, it gave a median 0.8 of the measured value, and 0.65 to 1.1 for eight in ten. About a quarter of those were measured as diffusivities, which we multiplied by our own heat capacities. For 19 oxide and nitride films the median was 0.8 too, but that range was 0.5 to 1.6, and it predicted the changes between one laboratory's films no better than assuming none. In–Zn and In–Ga–Zn oxides read 0.45 to 0.75, and no oxide of Hf or Zr could be checked. Other temperatures are nearly unchecked, and the cold values can be much lower still, as Si₃N₄'s was at 100 K.", "at_300_k_w_per_m_k": 0.935, "along_x_y_and_z_at_300_k_w_per_m_k": [0.908, 0.924, 0.972], "by_temperature_w_per_m_k": {"100 K": 0.434, "150 K": 0.627, "200 K": 0.767, "250 K": 0.866, "300 K": 0.935, "400 K": 1.02, "500 K": 1.07, "600 K": 1.09}}, "dielectric_response": {"method": "Perturbation theory in r²SCAN+rVV10 by our DFT code, on a shifted 2×2×2 mesh, with the ions' part from the harmonic modes at Γ. One soft mode can dominate that part in a cell.", "known_error": "These weren't themselves checked against measurements. In 356 oxide cells both constants were a median 2% above those of a method in VASP, whose static constant erred by about 25% against measured oxides. That one was 1.6 to 1.8 times too high for five of nine films with much La or Zr, and only 0.4 to 0.6 of the four highest measured constants, those of Nb₂O₅, SrTa₂O₆, LaLuO₃ and a bismuth borate.", "electronic_dielectric_constant": 4.69, "static_dielectric_constant": 22.3, "mean_born_charges_e": {"La": 4.42, "O": -2.59, "Ta": 6.15, "Zr": 5.19}}, "run_times": ["r²SCAN+rVV10 relaxation, perturbation theory with a field and Allen–Feldman sums in our DFT code (97 atoms): 538 s on 16 vCPUs (AMD EPYC)."]}